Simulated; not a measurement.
{"formula": "CsRb2PuBr6", "space_group": "P2_1/c", "property": "orbital make-up of the electronic states", "method": {"name": "r²SCAN+U (U = 1 eV on Pu), with Löwdin's projections of the states", "program": "dft", "known_error": "We haven't tested it with a U on an f shell, and without a U another choice of orbitals often changes a share by 10 to 60% of itself, and typically moves a centre by 0.1 eV, or by 0.3 for an early metal's d and 0.7 for a metal's p."}, "notes": ["The DFT code projects the states on free atoms' orbitals, made orthogonal by Löwdin's method, and our own script averages over energy, so counts and shares are approximate.", "A shell's centre is the mean energy of the middle 80% of its filled states, over all its element's atoms, and its marks are the means around their 10% and 90% points. Its count includes its share of the bonds, so a formally empty shell has one too.", "Energies are from the valence-band top, and states are counted down to −12 eV, or −17 for Cs 5p, Rb 4p, Pu 6d and Br 4p. A shell may have gaps between its marks, so its centre is a mean and needn't be a level. Weight in a distant band can pull a mark far out, and the centre too.", "The U lowers the filled states of the shell that it acts on and raises the empty ones, so these figures depend on its size.", "In reality the 5f states of Pu are much changed by spin–orbit coupling and by correlation, which are left out, so their figures are only a rough guide.", "The shares of the highest filled and the lowest empty state are means over any states that are degenerate with them. Those within 0.3 eV can differ, since a flatter band nearby can outweigh that state.", "The rest of the states lies in shells that aren't named, such as most elements' outer s, or in no orbital, as between the atoms. Most metals' empty p shells aren't projected on, so their neighbours' counts and shares take in part of that weight.", "The empty d shell of Cs isn't projected on, so the other atoms' shares take in part of that weight.", "The d shell of Pu is wide enough to take in part of the neighbours' states, so its weight in the filled states can be too high.", "These states are calculated without spin–orbit coupling, which would split Br 4p, Cs 5p and Rb 4p.", "The remaining notes are on the crystal's structure and ground state.", "With spin–orbit coupling a gap in r²SCAN+U is usually too narrow, so it needn't be nearer the real one than the gap without.", "r²SCAN+U can choose the wrong magnetic order, or give one to a crystal that really has none."], "caution": "The crystal's structure or ground state is in some doubt; see the notes after the results.", "values": {"filled_shells": {"Cs 5p": {"electrons_per_atom": 6.0, "centre_eV": -7.58, "lower_mark_eV": -7.6, "upper_mark_eV": -7.5}, "Rb 4p": {"electrons_per_atom": 6.0, "centre_eV": -10.16, "lower_mark_eV": -10.2, "upper_mark_eV": -10.1}, "Pu 6d": {"electrons_per_atom": 1.9, "centre_eV": null, "lower_mark_eV": null, "upper_mark_eV": -2.1}, "Pu 5f": {"electrons_per_atom": 5.2, "centre_eV": -0.56, "lower_mark_eV": -1.9, "upper_mark_eV": 0.0}, "Br 4p": {"electrons_per_atom": 5.5, "centre_eV": -1.89, "lower_mark_eV": -2.7, "upper_mark_eV": -1.2}}, "shares_within_0.3_eV_of_the_valence_band_top_percent": {"Pu 5f": 89, "Br 4p": 10, "the rest": 1}, "shares_within_0.3_eV_of_the_conduction_band_bottom_percent": {"Pu 5f": 92, "Br 4p": 6, "the rest": 1}, "shares_of_the_highest_filled_state_percent": {"Pu 5f": 99, "Br 4p": 1}, "shares_of_the_lowest_empty_state_percent": {"Pu 5f": 93, "Br 4p": 5, "the rest": 2}, "other_spins_edge_below_the_valence_band_top_eV": 1.12, "other_spins_edge_above_the_conduction_band_bottom_eV": 1.71, "top_and_bottom_have_opposite_spins": false}, "structure": {"cell": {"a": 8.191, "b": 8.978, "c": 14.654, "beta": 128.11}, "sites": [["Cs", "2a", 0, 0, 0], ["Rb", "4e", 0.2647, 0.0756, 0.734], ["Pu", "2d", 0.5, 0, 0.5], ["Br", "4e", 0.1268, 0.0843, 0.2762], ["Br", "4e", 0.2595, 0.6649, 0.0476], ["Br", "4e", 0.4439, 0.2367, 0.0957]], "relaxed_in": "r²SCAN+U (U = 1 eV on Pu)", "starting_structure": "a calculated one from the Alexandria database"}, "ground_state": {"method": "r²SCAN+U", "program": "dft", "energy_above_hull_meV_per_atom": 24, "magnetic_order": "ferromagnetic", "kind_of_order_is_decided_in_this_method": false}, "notes_on_the_results": {"notes": ["Part of Pu 6d lies far down, among the s bands, which pull its lower mark down to −14.1 eV, and can pull its centre too, which comes out at −4.49 eV, so neither is given as a value.", "The highest energy at which Cs 5p holds most of the states is −7.50 eV, and the next band begins 4.30 eV above that. The highest energy at which Rb 4p holds most of the states is −10.10 eV, and the next band begins 2.45 eV above that.", "The remaining notes are on the crystal's structure and ground state.", "The ground state's moments on plutonium are the spins alone, without the orbital moments that spin–orbit coupling brings. The real moments on plutonium, and their order, may be quite different, or they may vanish.", "The magnetic order is undecided, since the lowest states are too close to rank with confidence. The spins lie 8.2 Å or more apart and hardly couple, so they would be paramagnetic at all but the lowest temperatures.", "The electrons with a U may settle in several states, and this is the lowest that a search found in this cell."]}, "run_times": {"this_property": ["r²SCAN+U single point with density of states (20 atoms, 3×3×3 k-mesh, 245-point k-mesh for the density of states, spin-polarised): 5.2 min on 16 vCPUs (Intel Xeon)."]}}